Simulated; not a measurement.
{"formula": "Al(SeH)Se", "space_group": "Pma2", "property": "relaxed structure and formation energy", "method": {"name": "r²SCAN+rVV10", "program": "dft", "known_error": "On molecular and organic crystals with hydrogen in our tests, none with a Hubbard U, it put 14 formation energies 0.1 eV per atom below their measured enthalpies, and made volumes 5% too small, on average. Its competing phases and elements may have used any of our builds. Put on one zero, their energies agreed within 0.13 meV per atom in nine of ten, but about one magnetic run in fifty ended in another state."}, "notes": ["A learned potential took the relaxation's first steps, and DFT finished it. No distortion of lower symmetry was looked for, except any that an order of spins or orbitals brings, so the crystal may be unstable against one.", "The hull is built from a list of measured and predicted phases of these elements, in the same method. Most of those were relaxed by a learned potential and then loosely by DFT, which in a few left the potential's cell as it was.", "The formation energy leaves out zero-point energy, which matters with so much hydrogen.", "A label such as Se1 counts that element's sites, in the structure's order.", "The formation energy is relative to fcc Al, H₂ molecules and trigonal Se.", "The gap in r²SCAN+rVV10 is typically 20 to 30% too narrow, by our tests."], "structure": {"cell": {"a": 6.122, "b": 5.003, "c": 5.634}, "sites": [["Al", "2a", 0, 0, 0], ["H", "2c", 0.25, 0.038, 0.4495], ["Se", "2c", 0.25, 0.2535, 0.2613], ["Se", "2c", 0.25, 0.7379, 0.7831]], "relaxed_in": "r²SCAN+rVV10", "before_relaxation": {"source": "a calculated one from the Alexandria database", "space_group": "Pma2", "cell": {"a": 6.186, "b": 5.546, "c": 5.591}, "sites": [["Al", "2a", 0, 0, 0], ["H", "2c", 0.25, 0.0393, 0.4549], ["Se", "2c", 0.25, 0.2355, 0.2602], ["Se", "2c", 0.25, 0.7617, 0.7798]]}}, "values": {"formation_energy_eV_per_atom": -0.617, "energy_above_hull_meV_per_atom": 10, "cohesive_energy_eV_per_atom": 3.49, "band_gap_eV": 3.32, "gap_is_direct": false, "least_direct_gap_eV": 3.37, "density_g_per_cm3": 3.58, "volume_Å3_per_atom": 21.57, "magnetic_order": "none", "dimensions_of_bonding": 1, "is_polar": true, "nearest_neighbours_Å": {"H–Se": 1.51, "Al–Se": 2.36}, "neighbours": {"Al": "4 Se (2 at 2.36 and 2 at 2.47 Å) [AlSe₄ tetrahedron, angles 101 to 118°]", "H": "1 Se at 1.51 Å, facing 1 Se at 2.41 Å (Se–H···Se 173°)", "Se1": "1 H at 1.51 Å and 2 Al at 2.47 Å (Al–Se–Al 76°)", "Se2": "2 Al at 2.36 Å (81° apart)"}, "shortest_distances_of_other_pairs_Å": {"Al–Al": 3.06}, "lowest_mixture_of_other_formulas": [{"formula": "Al2Se3", "space_group": "Pnma", "share_of_atoms": 0.625, "formation_energy_eV_per_atom": -0.996, "structure_is_by_analogy": true}, {"formula": "H2Se", "space_group": "Pbcm", "share_of_atoms": 0.375, "formation_energy_eV_per_atom": -0.012, "structure_is_by_analogy": true}], "energy_above_that_mixture_meV_per_atom": 10}, "notes_on_the_results": {"notes": ["Through its 4 Se, Al shares edges with 2 Al.", "The strongest bonds, judged by their lengths, form chains, and the shortest contact between those is H–Se at 2.41 Å. Between atoms other than H it is Se–Se at 3.62 Å.", "The Al₂Se₃ in the mixture lies 5 meV per atom below a measured form, which is in space group Cc (COD 2310488).", "Another structure of this formula, one from OQMD in space group Pm, lies 2 meV per atom above the crystal, which counts as a tie, and its volume is about 2% larger.", "No moments survive from a start with parallel spins.", "The band gap is indirect, from a point near k = (0.43, 0.5, 0.5) to a point near k = (0.07, 0, 0.07). The least direct gap lies at Γ. Here k is in the reciprocal axes of the conventional cell."]}, "run_times": {"relaxation_and_ground_state": ["The learned potential PET-MAD, first guess at the structure, which DFT may not use (8 atoms): 16 s on 4 vCPUs (Intel Xeon).", "r²SCAN+rVV10 single point (8 atoms, 54 k-points, spin-polarised): 20 s on 4 vCPUs (Intel Xeon).", "r²SCAN+rVV10 relaxation (8 atoms, 54 k-points, 9 steps): 26 s on 4 vCPUs (Intel Xeon).", "r²SCAN+rVV10 relaxation (8 atoms, 240 k-points, 8 steps): 20 s on 16 vCPUs (Intel Xeon).", "r²SCAN+rVV10 single point with band energies, 4 runs (8 atoms, 54 k-points): from 8 s (bands at 10 k-points) to 14 s (bands at 93 k-points) on 4 vCPUs (Intel Xeon), summing to 42 s.", "Together these used 12 vCPU-minutes."]}}